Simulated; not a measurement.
{"formula": "CsK2SbF6", "space_group": "R3", "property": "effective masses", "method": {"name": "r²SCAN without spin–orbit coupling or phonons, as the bare bands' conductivity masses, averaged over each edge's carriers at 300 K", "program": "The DFT code and BoltzTraP2 26.3.1", "known_error": "We have no test on bands as narrow as its holes', whose masses depend strongly on the functional, and whose real carriers often hop as small polarons, while in our tests the electrons' masses of 12 semiconductors were 8% off HSE06's."}, "notes": ["A carrier's mass is the harmonic mean over directions.", "The distance to the next band is the least at one k-point, among the states within 0.1 eV of the edge.", "Coordinates of k are in the reciprocal axes of the conventional cell.", "The remaining notes are on the crystal's structure and ground state.", "The gap of a halide in r²SCAN is typically 25 to 35% too narrow, by our tests."], "structure": {"cell": {"a": 6.779, "c": 15.4}, "sites": [["Cs", "3a", 0, 0, 0], ["K", "3a", 0, 0, 0.2393], ["K", "3a", 0, 0, 0.747], ["Sb", "3a", 0, 0, 0.5119], ["F", "9b", 0.0104, 0.3533, 0.8095], ["F", "9b", 0.1127, 0.6722, 0.2673]], "relaxed_in": "r²SCAN", "starting_structure": "a calculated one from the Alexandria database"}, "values": {"electron_mass_mₑ": 1.2, "electron_masses_by_direction_mₑ": {"in the ab plane": 1.4, "along c": 0.94}, "electron_density_of_states_mass_mₑ": 1.2, "effective_density_of_conduction_states_at_300_K_per_cm3": 3.2e+19, "conduction_bottom_at": "zone-boundary point k = (0, 0, 1.5)", "distance_to_the_next_conduction_band_eV": 0.81, "hole_mass_mₑ": 18, "hole_masses_by_direction_mₑ": {"in the ab plane": 24, "along c": 12}, "hole_density_of_states_mass_mₑ": 25, "effective_density_of_valence_states_at_300_K_per_cm3": 3.2e+21, "valence_top_at": "zone-boundary point k = (0, 0, 1.5)", "distance_to_the_next_valence_band_eV": 1.91}, "ground_state": {"method": "r²SCAN", "program": "dft", "energy_above_hull_meV_per_atom": 52, "magnetic_order": "none"}, "run_times": {"this_property": ["r²SCAN single point with band energies, 3 runs (10 atoms, 50 k-points): from 9 s (bands at 1 k-point) to 15 s (bands at 58 k-points) on 4 vCPUs (Intel Xeon), summing to 38 s.", "r²SCAN single point with band energies, 3 runs (10 atoms, 50 k-points): from 16 s (bands at 295 k-points) to 33 s (bands at 320 k-points) on 16 vCPUs (Intel Xeon), summing to 71 s.", "BoltzTraP2, band interpolation and Boltzmann transport (10 atoms, 2 bands, 377 irreducible k-points): 4 s on 4 vCPUs (AMD EPYC).", "Together these used 22 vCPU-minutes."]}}